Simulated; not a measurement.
{"formula": "CsCO2F", "space_group": "P2_1/m", "property": "band gap", "method": {"name": "HSE06, without phonons or spin–orbit coupling, but for the values that name the coupling", "program": "dft"}, "notes": ["Coordinates of k are in the reciprocal axes of the conventional cell."], "values": {"band_gap_eV": 6.84, "gap_type": "indirect", "valence_top_at": "zone-boundary point k = (0.5, 0, −0.5)", "conduction_bottom_at": "Γ", "least_direct_gap_eV": 6.91, "least_direct_gap_at": "Γ", "band_gap_with_spin_orbit_eV": 6.84}, "structure": {"cell": {"a": 4.977, "b": 5.993, "c": 7.754, "beta": 109.97}, "sites": [["Cs", "2e", 0.0726, 0.25, 0.2742], ["C", "2e", 0.4915, 0.25, 0.7288], ["O", "4f", 0.3994, 0.061, 0.6909], ["F", "2e", 0.7948, 0.25, 0.8483]], "relaxed_in": "r²SCAN", "starting_structure": "a calculated one, made by putting other elements into a structure from the Materials Project or the Crystallography Open Database and relaxing it with the learned potential PET-OMat"}, "ground_state": {"method": "r²SCAN", "program": "dft", "energy_above_hull_meV_per_atom": 2, "band_gap_eV": 5.71, "magnetic_order": "none"}, "notes_on_the_results": {"notes": ["Spin–orbit coupling doesn't change the gap in r²SCAN on this structure, and so is taken not to change HSE06's."], "on_the_method": {"known_error": "In our tests on 19 crystals other than halides to which it gave over 6 eV, HSE06 missed the measured gap, mostly an edge of absorption, by 0.65 eV on average, and was usually too narrow."}}, "run_times": {"this_property": ["HSE06 single point with band energies (10 atoms, 24 k-points, bands at 4 k-points): 6 s on 16 vCPUs (AMD EPYC).", "r²SCAN+SOC single point with band energies (10 atoms, 54 k-points, with a search for the band edges over many further k-points): 9 s on 16 vCPUs (Intel Xeon).", "Together these used 4.0 vCPU-minutes.", "Of these, the runs added for a study of the band edges with spin–orbit coupling (methods run: r²SCAN+SOC) used 2.4 vCPU-minutes.", "A calculation may also rest on runs that weren't added for it."]}}